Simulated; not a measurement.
{"formula": "Al2S3", "space_group": "I4_1/amd", "property": "point defect", "of": {"defect": "interstitial S"}, "method": {"name": "r²SCAN supercell at one k-point, searched from several starting structures in PBEsol, corrected for its size, and set against HSE06's band edges", "program": "VASP 6.6.1, with our DFT code for the band edges and the permittivity, and pydefect 0.10.1 for the correction"}, "notes": ["Charges from 0 to −2 were calculated, in a supercell of 80 atoms whose images lie 10.0 Å apart. There, at one mean-value k-point, away from Γ, VASP relaxed eleven defect structures with PBEsol, and then, with r²SCAN, the best at each charge that the defect held. A relaxation stops, often at its first step in the second functional, once it is predicted to gain under 4 meV more in the first or 8 meV in the second, and that gain is counted. One that runs out of steps may have up to 50 meV left. The size correction (after Kumagai and Oba) uses a static permittivity of 10.2 to 10.7 by axis.", "Only its likeliest places were calculated, so a lower one may have been missed. Only the nearest neighbours are listed, so longer bonds may be left out. HSE06 often makes so wide a gap too narrow, by a few tenths of an eV or, in the widest, by over 2 eV, so levels may lie further from one edge or both than is given, and one just inside the true gap may be missed. The edges' error also passes into the formation energies of charged states, and of those with a shallow or localised carrier.", "The remaining notes are on the crystal's structure and ground state.", "The gap in r²SCAN is typically 20 to 30% too narrow, by our tests."], "caution": "Some of these results are doubtful; see the notes after them.", "structure": {"origin_choice": 2, "cell": {"a": 7.049, "c": 29.966}, "sites": [["Al", "8c", 0, 0, 0], ["Al", "8e", 0, 0.25, 0.2047], ["Al", "16h", 0, 0.0204, 0.6683], ["S", "16h", 0, 0.0072, 0.7496], ["S", "16h", 0, 0.013, 0.078], ["S", "16h", 0, 0.0192, 0.4131]], "relaxed_in": "r²SCAN", "starting_structure": "a calculated one from the Materials Project"}, "values": {"host_band_gap_eV": 2.59, "stable_charges": [0, -2], "further_charges_may_be_stable": true, "transition_levels": [{"charges": "0/-2", "above_valence_band_eV": 2.36, "below_conduction_band_eV": 0.23}], "formation_energy_with_fermi_level_at_valence_band_top_eV": {"0": 2.41, "-1": 5.44, "-2": 7.12}, "formation_energy_with_fermi_level_in_mid_gap_eV": 2.41, "growth_for_these_energies": {"favours_the_defect": "most", "chemical_potentials_from_elements_at_0_K_eV": {"S": 0.0}, "in_equilibrium_with": ["elemental S"]}, "opposite_growth": {"chemical_potentials_from_elements_at_0_K_eV": {"S": -2.07}, "in_equilibrium_with": ["elemental Al"], "adds_to_formation_energy_eV": 2.07}}, "ground_state": {"method": "r²SCAN", "program": "our DFT code", "energy_above_hull_meV_per_atom": 0, "magnetic_order": "none"}, "notes_on_the_results": {"notes": ["Aligned by the mean electrostatic potential, HSE06's valence-band top lies 0.46 eV below r²SCAN's, and its conduction-band bottom 0.05 eV above r²SCAN's, whose gap is 2.07 eV with the supercell's settings. Unless it is said below, a deep level stays put while those edges move, so its depth changes by that edge's shift.", "The level (0/−2) takes more than one electron at once (negative U), and there the charge −1 lies 0.67 eV higher.", "At a charge of −2, it has 3 Al at 2.23 to 2.31 Å and 1 S at 2.64 Å, and one S atom has moved 0.7 Å away from it. At a charge of 0, it has 1 S at 1.99 Å and 2 Al at 2.21 to 2.39 Å, and one S atom has moved 1.1 Å away from it.", "No run was made at a positive charge, since the search stops where PBEsol shows no level of the defect's own for more holes, so such a state isn't ruled out. That near the conduction-band bottom, and at so high a charge, (0/−2) may not lie in the gap at all, given the error of the correction for the cell's size."], "on_the_method": {"known_error": "This sort of defect wasn't checked systematically, but donors' levels deeper than 0.1 eV were 0.4 eV from measured ones on average, and anion vacancies' 0.6 eV; formation energies were 0.5 eV off for Schottky and Frenkel pairs, nearly all in halides, and a like calculation of neutral oxygen vacancies was 0.8 eV off."}}, "run_times": {"this_property": ["Our DFT code, r²SCAN single point (40 atoms, 25 k-points): 17 s on 4 vCPUs (AMD EPYC).", "Our DFT code, HSE06 single point with band energies (40 atoms, 25 k-points, bands at 1 k-point): 2.5 min on 32 vCPUs (AMD EPYC).", "Our DFT code, r²SCAN single point with band energies (40 atoms, 25 k-points, bands at 4 k-points): 9 s on 16 vCPUs (AMD EPYC).", "Our DFT code, r²SCAN DFPT Γ-point phonons, permittivity and Born charges with their ground state (40 atoms, 25 k-points, further k-points of its own for the field's response): 2.0 min on 16 vCPUs (AMD EPYC).", "pydefect, finite-size charge corrections, 16 runs: 2 to 9 s each on 4 vCPUs, summing to 53 s.", "Its runs, timed or not, include those on the perfect crystal, and any on an element, but not those behind its hull of competing phases."]}}